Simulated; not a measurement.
{"formula": "BaTi5O11", "space_group": "P2_1/c", "property": "the electronic and static permittivities, Born charges and optical vibrations at Γ", "method": {"name": "the dielectric response, starting from the crystal as relaxed in r²SCAN+D3", "program": "our DFT code", "run_in": "r²SCAN+D3", "as_run": ["Our DFT code calculated the response to a field and the vibrations at Γ by perturbation theory in r²SCAN+D3, for the relaxed crystal. The k-mesh may be coarse for the vibrations. It wasn't refined further, since a small error in their forces would change the static permittivity by under 4%."], "by_quantity": ["birefringence: r²SCAN+D3, of the electrons alone, at long wavelengths; in size", "refractive index: r²SCAN+D3, of the electrons alone, at long wavelengths"], "in_general": "Perturbation theory gives the electronic permittivity and, except in most magnets, the Born charges. Where it can't take the ground state's functional, another stands in. Harmonic vibrations give the ions' part. Against measurements, r²SCAN's electronic permittivity was typically 5% off (HSE06's 2%), at worst 31% high or 66% low, and the top frequency 3%. Across 120 crystals, r²SCAN's static permittivity was typically 4% off below 20, and 21% above. Our DFT code gives the electrons' response and force constants. A repeat uses VASP. Our own scripts take slopes where runs give only forces or Berry phases, impose symmetry and sum rules, find the modes, and apply Gonze and Lee's formulas."}, "caution": "Some of these results are doubtful; see the notes after them.", "structure": {"cell": {"a": 7.519, "b": 14.037, "c": 9.898, "beta": 130.24}, "sites": [["Ba", "4e", 0.0324, 0.0826, 0.2319], ["Ti", "4e", 0.0236, 0.6614, 0.6557], ["Ti", "4e", 0.2398, 0.1752, 0.6895], ["Ti", "4e", 0.2939, 0.6612, 0.0505], ["Ti", "4e", 0.4767, 0.5092, 0.7327], ["Ti", "4e", 0.4907, 0.1742, 0.0703], ["O", "4e", 0.0184, 0.6031, 0.8393], ["O", "4e", 0.013, 0.748, 0.0055], ["O", "4e", 0.2108, 0.5716, 0.6709], ["O", "4e", 0.2348, 0.2399, 0.8714], ["O", "4e", 0.2482, 0.0869, 0.0265], ["O", "4e", 0.2649, 0.7416, 0.8738], ["O", "4e", 0.28, 0.0833, 0.5816], ["O", "4e", 0.2975, 0.5907, 0.227], ["O", "4e", 0.4809, 0.2415, 0.2433], ["O", "4e", 0.4985, 0.0976, 0.9115], ["O", "4e", 0.5065, 0.5748, 0.1054]], "relaxed_in": "r²SCAN+D3", "starting_structure": "a measured one from the Crystallography Open Database"}, "values": {"electronic_permittivity": 5.43, "static_permittivity": 45.7, "refractive_index": 2.33, "birefringence": 0.071, "lowest_optical_vibration_at_Γ_in_cm⁻¹": 58, "highest_vibration_at_Γ_without_the_longitudinal_shift_in_cm⁻¹": 847, "highest_vibration_at_Γ_with_the_longitudinal_shift_in_cm⁻¹": 874}, "notes_on_the_results": {"notes": ["Our DFT code calculated the response to a field and the vibrations at Γ by perturbation theory in r²SCAN+D3, for the relaxed crystal. The k-mesh may be coarse for the vibrations. It wasn't refined further, since a small error in their forces would change the static permittivity by under 4%.", "Electronic permittivity ε∞, with the ions held: 5.43 along b, and from 5.26 to 5.59 in the plane of a and c, with a mean of 5.43. Well below the gap and above the vibrations, the mean gives a refractive index of 2.330, and the birefringence is 0.071.", "Born charges in e, as means over directions, with their range over an element's sites: Ba +2.99, Ti +5.24 to +6.04, O −3.04 to −2.56.", "Static permittivity, with the ions free and the cell held: 43.4 along b, and from 38.6 to 55.1 in the plane of a and c, with a mean of 45.7. Of the 40.3 that the ions add to the mean, 3.59 comes from the vibration at 171 cm⁻¹ (kinetic energy 53% O and 44% Ti) and 3.46 from that at 228 cm⁻¹ (61% O and 39% Ti). The lowest vibration that adds 0.1 or more is at 81 cm⁻¹ (79% Ba and 15% Ti), and adds 0.16. The polar vibrations' mean frequency, weighted by what each adds and taken over inverse squares, is 177 cm⁻¹.", "Optical vibrations at Γ, without the longitudinal shift, run from 58 to 847 cm⁻¹, and number 201. The lowest one's kinetic energy is 51% Ba, 35% Ti and 13% O, and the highest one's 86% O and 14% Ti. With the field that a long polar wave brings, the highest frequency in any direction is 874 cm⁻¹."]}, "run_times": {"this_calculation": ["Our DFT code, r²SCAN+D3 DFPT Γ-point phonons, permittivity and Born charges with their ground state (68 atoms, 12 k-points, further k-points of its own for the field's response): 9.2 min on 16 vCPUs (AMD EPYC)."]}}